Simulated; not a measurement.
{"formula": "Ti5O9", "space_group": "P-1", "property": "relaxed structure and formation energy", "method": {"name": "r²SCAN+U (U = 1.4 eV on Ti)", "program": "dft", "known_error": "On oxides and halides with a U in our tests, it missed measured formation enthalpies by 0.03 eV per atom and volumes by 1% on average. Its competing phases and elements may have used one too. Put on one zero, their energies agreed within 0.13 meV per atom in nine of ten, but about one magnetic run in fifty ended in another state."}, "notes": ["A learned potential took the relaxation's first steps, and DFT finished it. No distortion of lower symmetry was looked for, except any that an order of spins or orbitals brings, so the crystal may be unstable against one.", "The hull is built from a list of measured and predicted phases of these elements, in the same method. Most of those were relaxed by a learned potential and then loosely by DFT, which in a few left the potential's cell as it was.", "The energies of the metals with a U, and of O₂, F₂ and Cl₂, each have a shift that is fitted to measured formation enthalpies.", "A label such as Ti1 counts that element's sites, in the structure's order.", "The formation energy is relative to Ti's fitted energy and O₂'s fitted energy.", "Our list of phases has no other structure of this formula, so none was compared.", "Its gap is called direct or indirect in the zone of the magnetic cell, which is twice as large as the crystal's primitive cell and folds its bands.", "In our tests on six oxides and oxyhalides of Ti or V with one d electron, the gap in r²SCAN with a U was 0.1 to 0.7 eV too narrow in three, but about 0.8 too wide in the three whose measured gaps are only 0.1 to 0.2 eV.", "r²SCAN+U can choose the wrong magnetic order, or give one to a crystal that really has none.", "A U can give moments to a compound with one d electron that really has none, as it does the metal SrVO₃, and VO₂, whose ions really pair."], "caution": "Some of these results are doubtful; see the notes after them.", "structure": {"cell": {"a": 5.636, "b": 7.122, "c": 8.49, "alpha": 69.95, "beta": 75.2, "gamma": 71.5}, "sites": [["Ti", "1a", 0, 0, 0], ["Ti", "1c", 0, 0.5, 0], ["Ti", "2i", 0.269, 0.1769, 0.5775], ["Ti", "2i", 0.2775, 0.6747, 0.5829], ["Ti", "2i", 0.3544, 0.648, 0.2084], ["Ti", "2i", 0.3469, 0.1473, 0.2033], ["O", "2i", 0.0062, 0.6983, 0.7608], ["O", "2i", 0.0672, 0.6974, 0.4148], ["O", "2i", 0.0917, 0.6947, 0.0838], ["O", "2i", 0.2703, 0.9555, 0.1391], ["O", "2i", 0.2908, 0.9893, 0.7904], ["O", "2i", 0.3103, 0.9772, 0.4563], ["O", "2i", 0.3792, 0.3468, 0.9819], ["O", "2i", 0.4053, 0.3487, 0.3248], ["O", "2i", 0.423, 0.3618, 0.6323]], "relaxed_in": "r²SCAN+U (U = 1.4 eV on Ti)", "before_relaxation": {"source": "a calculated one from the Open Quantum Materials Database", "space_group": "P-1", "cell": {"a": 5.569, "b": 7.128, "c": 8.489, "alpha": 69.42, "beta": 74.99, "gamma": 71.6}, "sites": [["Ti", "1a", 0, 0, 0], ["Ti", "1c", 0, 0.5, 0], ["Ti", "2i", 0.2793, 0.1739, 0.5735], ["Ti", "2i", 0.2835, 0.6705, 0.5778], ["Ti", "2i", 0.3422, 0.6584, 0.207], ["Ti", "2i", 0.3507, 0.1576, 0.2051], ["O", "2i", 0.02, 0.6944, 0.7625], ["O", "2i", 0.0708, 0.692, 0.4212], ["O", "2i", 0.0761, 0.696, 0.0848], ["O", "2i", 0.2652, 0.9611, 0.1353], ["O", "2i", 0.2805, 0.9833, 0.7977], ["O", "2i", 0.3117, 0.9672, 0.457], ["O", "2i", 0.3734, 0.3567, 0.9782], ["O", "2i", 0.4076, 0.3479, 0.3235], ["O", "2i", 0.4141, 0.366, 0.6353]]}}, "values": {"formation_energy_eV_per_atom": -3.253, "energy_above_hull_meV_per_atom": 2, "band_gap_eV": 0.7, "gap_is_direct": false, "least_direct_gap_eV": 0.71, "density_g_per_cm3": 4.25, "volume_Å3_per_atom": 10.7, "magnetic_order": "antiferromagnetic", "kind_of_order_is_decided_in_this_method": true, "net_moment_μB_per_formula_unit": 0.0, "dimensions_of_bonding": 3, "is_polar": false, "nearest_neighbours_Å": {"Ti–O": 1.82}, "neighbours": {"Ti1, Ti2 and Ti4": "6 O at 1.86 to 2.17 Å [TiO₆ octahedron, uneven bonds, angles 76 to 106°]", "Ti3, Ti5 and Ti6": "6 O at 1.82 to 2.26 Å [TiO₆ octahedron, uneven bonds, angles 75 to 106°]", "O1, O3, O4, O5 and O7": "3 Ti at 1.83 to 2.09 Å", "O2": "3 Ti (1 at 1.82, 1 at 2.01 and 1 at 2.10 Å)", "O6 and O8": "4 Ti at 1.95 to 2.26 Å", "O9": "4 Ti at 2.01 to 2.17 Å"}, "shortest_distances_of_other_pairs_Å": {"Ti–Ti": 2.91}, "lowest_mixture_of_other_formulas": [{"formula": "Ti3O5", "space_group": "Cmc2_1", "share_of_atoms": 0.571, "formation_energy_eV_per_atom": -3.22, "structure_is_from": "our own calculations"}, {"formula": "TiO2", "space_group": "I4_1/amd", "share_of_atoms": 0.429, "formation_energy_eV_per_atom": -3.301, "structure_is_from": "the Materials Project"}], "energy_above_that_mixture_meV_per_atom": 2}, "measured": ["Measured: density 4.31 g/cm³ (triclinic, X-ray density).", "Measured: formation enthalpy -4319.5 kJ/mol (298 K).", "Measured: volume 10.61 Å³/atom (diffraction)."], "notes_on_the_results": {"notes": ["The Ti₃O₅ in the mixture lies 24 meV per atom below a measured form, which is in space group C2/m (COD 2310725).", "The TiO₂ in the mixture lies 8 meV per atom below its usual form, which is in space group P4_2/mnm (COD 9001681).", "The relaxed crystal is itself among the listed phases, and the Materials Project or the COD lists a sample in its space group.", "Occupations of the d shells' natural orbitals, out of 1 for each spin, with U = 1.4 eV on Ti: Ti1, majority 0.87, 0.26, 0.20, 0.12, 0.10 and minority 0.23, 0.20, 0.11, 0.09, 0.07; Ti2, majority 0.85, 0.25, 0.21, 0.12, 0.11 and minority 0.23, 0.21, 0.11, 0.10, 0.07; Ti3, majority 0.28, 0.27, 0.21, 0.18, 0.16 and minority 0.28, 0.27, 0.22, 0.16, 0.15; Ti4, majority 0.79, 0.26, 0.21, 0.14, 0.12 and minority 0.23, 0.20, 0.13, 0.11, 0.08. Other sites are left out.", "The electrons with a U may settle in several states, and this is the lowest that a search found in this cell."]}, "run_times": {"relaxation_and_ground_state": ["The learned potential PET-MAD, first guess at the structure, which DFT may not use (28 atoms): 18 s on 4 vCPUs (AMD EPYC).", "r²SCAN+U single point, 16 runs: from 9 s (28 atoms, 36 k-points, spin-polarised) to 2.7 min (56 atoms, 36 k-points, spin-polarised, light settings) on 16 vCPUs (AMD EPYC), summing to 14 min.", "r²SCAN+U search for the lowest filling of the orbitals (28 atoms, 12 k-points, spin-polarised, light settings): 3.0 min on 4 vCPUs (AMD EPYC).", "r²SCAN+U search for the lowest filling of the orbitals (56 atoms, 6 k-points, spin-polarised, light settings): 52 s on 16 vCPUs (AMD EPYC).", "r²SCAN+U relaxation, 3 runs (28 atoms): from 24 s (160 k-points, 2 steps) to 4.4 min (160 k-points, spin-polarised, 20 steps) on 16 vCPUs (AMD EPYC), summing to 5.3 min.", "r²SCAN+U single point, 17 runs (spin-polarised): from 30 s (28 atoms, 60 k-points, light settings) to 3.7 min (28 atoms, 140 k-points) on 16 vCPUs (AMD EPYC), summing to 29 min.", "r²SCAN+U single point with band energies, 2 runs (56 atoms, 70 k-points, spin-polarised): 92 s (bands at 53 k-points) and 3.6 min (bands at 156 k-points) on 16 vCPUs (AMD EPYC).", "Together these used 15 vCPU-hours."]}}